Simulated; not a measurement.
{"formula": "Y2MgIn", "space_group": "P4/mmm", "property": "optical response and colour of a metal", "method": {"name": "r²SCAN", "program": "dft", "known_error": "In our tests on 21 metals, its reflectance near 633 nm missed the measured one by 4 percentage points in the median, but by 19 to 28 in copper, TiN and AuAl₂, and in an earlier test by 38 in VN."}, "notes": ["The spectrum is that of independent particles, without local fields or spin–orbit coupling. The free electrons' damping isn't calculated, but taken as 0.1 eV. The transitions between bands are smeared by 0.1 eV, and their lifetimes, which would smooth peaks and dips, are left out.", "A reflectance is a flat surface's at normal incidence, and the colour is that of its mirror reflection in daylight. They and ε are means over polarisations. The film is free-standing and has that mean ε, and the sunlight is AM1.5G. The sphere is far smaller than the wavelength, and a value for a range is a mean over photon energy. The dip is the lowest clear local minimum from 390 to 750 nm, and its place is only rough.", "The lowest plasmon is taken as the first energy at which ε₁ rises through zero with an ε₂ under 2, or under 5 if that zero is sharp. The strongest peak of energy loss can lie far higher. Over 8 eV ε₁ often grazes zero, so the plasmon can be many eV wide, and another zero could have counted. Its energy hasn't been tested against measurement."], "structure": {"cell": {"a": 5.277, "c": 3.843}, "sites": [["Y", "2e", 0, 0.5, 0.5], ["Mg", "1a", 0, 0, 0], ["In", "1c", 0.5, 0.5, 0]], "relaxed_in": "r²SCAN", "starting_structure": "a calculated one from the Open Quantum Materials Database"}, "values": {"unscreened_plasma_energy_of_free_electrons_eV": 3.54, "least_unscreened_plasma_energy_over_polarisations_eV": 3.46, "polarisation_of_plasmon_and_onset": "none, as they are those of the mean ε", "lowest_plasmon_eV": 12.14, "interband_onset_eV": null, "reflectance_percent": {"450 nm": 52, "550 nm": 55, "633 nm": 58, "650 nm": 58}, "permittivity_at_633_nm": {"ε1": -2.3, "ε2": 23}, "dip_in_reflectance": {"wavelength_nm": 410, "reflectance_percent": 50}, "interband_ε2": {"0.5 eV": 3.9, "0.75 eV": 7.1, "1 eV": 19, "1.25 eV": 31, "1.5 eV": 30, "2 eV": 21, "3 eV": 12, "5 eV": 5.1}, "plasmonic_quality_−ε1/ε2_at_633_nm": 0.1, "colour_CIELAB": {"L*": 79, "a*": 0, "b*": 3, "C*": 3}, "sunlight_absorbed_by_an_opaque_piece_percent": 45, "daylight_through_a_10_nm_film_percent": 24, "width_of_hyperbolic_range_eV": 0.0, "absorption_of_a_small_sphere_in_water_um2_per_um3": {"400 to 700 nm": 17, "700 to 1350 nm": 4.0}, "mean_interband_ε2_from_800_to_2500_nm": 19}, "ground_state": {"method": "r²SCAN", "program": "dft", "energy_above_hull_meV_per_atom": 13, "magnetic_order": "none"}, "notes_on_the_results": {"notes": ["The free electrons' plasma energy is 3.54 eV (3.5 across c and 3.7 along c). The mean ε₁ first rises through zero at 0.64 eV, but with an ε₂ of 9.6 that is too damped to count as a plasmon. The lowest zero that is sharp, or has little loss, is the plasmon at 12.14 eV.", "Up to 8 eV, the mean ε₂ of the transitions between bands has local peaks of 31 at 1.3 eV and 6.2 at 5.6 eV. It is already over 1 at 0.3 eV, the lowest energy that is looked at, so no onset is given. A clear window, in which it stays under 1 just above the plasmon, is looked for only where the plasmon lies under 5 eV.", "At 633 nm, depending on the polarisation, it reflects 58% across c and 56% along c, a contrast of 2 points.", "Between 0.5 and 5 eV, a small sphere of it in water absorbs with its most prominent peak at 4.37 eV, where its cross-section for each volume is 95 μm² per μm³ and ε is −2.6 + 4.6i for the polarisation that absorbs most. The sphere's plasmon needs ε₁ near −3.5 and a small ε₂.", "From 1.66 eV to 1.87 eV, ε₁ is negative for one polarisation and positive for another. But to count as hyperbolic it has to be larger in size than ε₂ in both, and no such range is 0.05 eV wide. Within that stretch it comes nearest at 1.83 eV, where ε is 1.1 + 26i across c and −0.96 + 23i along c.", "The remaining notes are on the crystal's structure and ground state.", "Another structure of this formula, one built by analogy with a form of Dy₂MgIn, in space group Fm-3m, lies 13 meV per atom below the crystal."]}, "run_times": {"this_property": ["r²SCAN single point with independent-particle optics (4 atoms, 512 k-points, 65 bands, k·p interpolation between the k-points): 30 s on 4 vCPUs (Intel Xeon)."]}}